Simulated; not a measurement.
{"formula": "Ca2Cu3Ga4Si", "space_group": "P-4m2", "property": "relaxed structure and formation energy", "method": {"name": "r²SCAN", "program": "dft", "known_error": "On alloys and other crystals with few anions or none in our tests, it missed measured formation enthalpies by 0.05 eV per atom and volumes by 1.5% on average. Its competing phases and elements may have used any of our builds. Put on one zero, their energies agreed within 0.13 meV per atom in nine of ten, but about one magnetic run in fifty ended in another state."}, "notes": ["A learned potential took the relaxation's first steps, and DFT finished it. No distortion of lower symmetry was looked for, except any that an order of spins or orbitals brings, so the crystal may be unstable against one.", "The hull is built from a list of measured and predicted phases of these elements, in the same method. Most of those were relaxed by a learned potential and then loosely by DFT, which in a few left the potential's cell as it was.", "In our tests the cohesive energies of 22 transition metals missed by 0.4 eV per atom on average, and a compound carries its elements' errors in proportion.", "The states at the Fermi level are averaged over about 0.1 eV.", "A label such as Cu1 counts that element's sites, in the structure's order.", "The formation energy is relative to fcc Ca, fcc Cu, α-Ga and diamond Si.", "Our list of phases has no other structure of this formula, so none was compared."], "structure": {"cell": {"a": 4.038, "c": 10.699}, "sites": [["Ca", "2g", 0, 0.5, 0.2545], ["Cu", "1a", 0, 0, 0], ["Cu", "2g", 0, 0.5, 0.6347], ["Ga", "1c", 0.5, 0.5, 0.5], ["Ga", "1d", 0, 0, 0.5], ["Ga", "2g", 0, 0.5, 0.86], ["Si", "1b", 0.5, 0.5, 0]], "relaxed_in": "r²SCAN", "before_relaxation": {"source": "a calculated one from the Alexandria database", "space_group": "P-4m2", "cell": {"a": 4.098, "c": 10.728}, "sites": [["Ca", "2g", 0, 0.5, 0.2524], ["Cu", "1a", 0, 0, 0], ["Cu", "2g", 0, 0.5, 0.6344], ["Ga", "1c", 0.5, 0.5, 0.5], ["Ga", "1d", 0, 0, 0.5], ["Ga", "2g", 0, 0.5, 0.8601], ["Si", "1b", 0.5, 0.5, 0]]}}, "values": {"formation_energy_eV_per_atom": -0.357, "energy_above_hull_meV_per_atom": 59, "cohesive_energy_eV_per_atom": 3.54, "band_gap_eV": 0.0, "states_at_fermi_level_per_eV_per_atom": 0.35, "unenhanced_sommerfeld_coefficient_mJ_per_K2_per_mol_of_atoms": 0.82, "density_g_per_cm3": 5.5, "volume_Å3_per_atom": 17.45, "magnetic_order": "none", "dimensions_of_bonding": 3, "is_polar": false, "nearest_neighbours_Å": {"Cu–Ga": 2.41, "Ga–Si": 2.51, "Ca–Cu": 3.09}, "neighbours": {"Ca": "6 Cu (4 at 3.09 and 2 at 3.39 Å), 8 Ga (4 at 3.11 and 4 at 3.31 Å) and 2 Si at 3.39 Å", "Cu1": "4 Ga at 2.51 Å, 4 Si at 2.86 Å and 4 Ca at 3.39 Å [distorted cuboctahedron]", "Cu2": "5 Ga (1 at 2.41 and 4 at 2.48 Å) and 4 Ca at 3.09 Å", "Ga1 and Ga2": "4 Cu at 2.48 Å, 4 Ga at 2.86 Å and 4 Ca at 3.31 Å [distorted cuboctahedron]", "Ga3": "3 Cu (1 at 2.41 and 2 at 2.51 Å), 2 Si at 2.51 Å and 4 Ca at 3.11 Å", "Si": "4 Ga at 2.51 Å, 4 Cu at 2.86 Å and 4 Ca at 3.39 Å [distorted cuboctahedron]"}, "lowest_mixture_of_other_formulas": [{"formula": "CaGa2", "space_group": "P6_3/mmc", "share_of_atoms": 0.386, "formation_energy_eV_per_atom": -0.601, "structure_is_from": "the Materials Project"}, {"formula": "CaCu9Si4", "space_group": "I4/mcm", "share_of_atoms": 0.35, "formation_energy_eV_per_atom": -0.237, "structure_is_by_analogy": true}, {"formula": "CaCuGa3", "space_group": "Cmcm", "share_of_atoms": 0.214, "formation_energy_eV_per_atom": -0.424, "structure_is_from": "Alexandria"}, {"formula": "CaCu9Ga4", "space_group": "I4/mcm", "share_of_atoms": 0.05, "formation_energy_eV_per_atom": -0.201, "structure_is_from": "Alexandria"}], "energy_above_that_mixture_meV_per_atom": 59}, "notes_on_the_results": {"notes": ["No lower state came from starting with parallel spins."]}, "run_times": {"relaxation_and_ground_state": ["The learned potential PET-MAD, first guess at the structure, which DFT may not use (10 atoms): 12 s on 4 vCPUs (AMD EPYC).", "r²SCAN single point, 5 runs (10 atoms): from 11 s (196 k-points, light settings) to 28 s (486 k-points) on 4 vCPUs (AMD EPYC), summing to 92 s.", "r²SCAN relaxation (10 atoms, 256 k-points, 5 steps): 9 s on 16 vCPUs (AMD EPYC).", "r²SCAN single point with band energies (10 atoms, 256 k-points, bands at 126 k-points): 14 s on 16 vCPUs (AMD EPYC).", "Together these used 13 vCPU-minutes."]}}